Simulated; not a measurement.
{"formula": "Na2TbMoO4(PO4)", "space_group": "Ibca", "property": "refractive index and optical absorption", "method": {"name": "r²SCAN by independent particles, moved to HSE06's gap, without excitons, local fields, phonons or spin–orbit coupling", "program": "our DFT code", "known_error": "We have no test with 4f electrons held in the core, and in our tests on 54 other crystals with direct gaps over 1.2 eV, it missed the refractive index measured below the gap by 3% on average."}, "notes": ["The 4f electrons of Tb are held in the core, so every transition from or to them is missing, and the real crystal can absorb light below these onsets.", "The onsets share the error of HSE06's gap. In our tests on 35 oxides of early transition metals to which it gave over 4 eV, HSE06's gap was always wider than the measured one, mostly an edge of absorption, by 1.0 eV on average.", "Coordinates of k are in the reciprocal axes of the conventional cell.", "The remaining notes are on the crystal's structure and ground state.", "Tb is calculated as trivalent, with its 4f electrons held in the core, so their moment and levels are left out. Its PAW file is pslibrary's, regenerated with an added f projector that was set by agreement with VASP.", "Tb's filled 4f level can really lie above the anions' bands, and narrow the gap greatly.", "The gap in r²SCAN is usually too narrow, unless a real 4f level lies inside it."], "structure": {"cell": {"a": 6.921, "b": 12.119, "c": 17.91}, "sites": [["Na", "16f", 0.0096, 0.0498, 0.154], ["Tb", "8d", 0.25, 0.3209, 0], ["Mo", "8e", 0, 0.25, 0.3205], ["P", "8d", 0.25, 0.0684, 0], ["O", "16f", 0.0365, 0.1301, 0.7673], ["O", "16f", 0.0757, 0.1471, 0.0077], ["O", "16f", 0.2077, 0.2282, 0.3774], ["O", "16f", 0.238, 0.0072, 0.5687]], "relaxed_in": "r²SCAN", "starting_structure": "a calculated one from the Materials Project"}, "values": {"refractive_index_at_long_wavelengths": 1.74, "electronic_permittivity": 3.01, "refractive_index_at_589_nm": 1.76, "refractive_index_at_589_nm_by_polarisation": {"along a": 1.74, "along b": 1.79, "along c": 1.75}, "birefringence_at_long_wavelengths": 0.046, "birefringence_at_589_nm": 0.048, "abbe_number": 39, "onset_of_direct_absorption_at_1_per_μm_eV": 5.79, "onset_above_band_gap_eV": 0.03, "onset_of_direct_absorption_at_10_per_μm_eV": 6.04, "direct_absorption_at_589_nm_per_μm": 0, "efficiency_of_an_ideal_solar_cell_0.5_μm_thick_by_direct_absorption_percent": 0.0}, "ground_state": {"method": "r²SCAN", "program": "our DFT code", "energy_above_hull_meV_per_atom": 23, "magnetic_order_without_4f_moments": "none"}, "notes_on_the_results": {"notes": ["Every transition is moved up by 1.12 eV, which makes the least direct gap 5.76 eV, as in HSE06. That is also its band gap.", "The transition across r²SCAN's least direct gap, at the zone-boundary point k = (0, 0, 1), is weak: its Kane energy 2|p|²/m is 0.20 eV, as a mean over polarisations (0.60 along a, 0.00 along b and 0.00 along c). The first transition at that point whose mean Kane energy is 1 eV or more lies 0.47 eV higher.", "Some polarisation reaches 1 per μm at 5.76 eV, and at 5.86 eV all of them do, a spread of 0.10 eV. By axis, it is first reached at 5.76 eV along a, 5.86 eV along b and 5.80 eV along c.", "Up to 13 eV, the mean ε₂, smoothed by 0.1 eV, has peaks of 4.6 at 6.4 eV and 4.3 at 9.5 eV."]}, "run_times": {"this_property": ["Our DFT code, HSE06 single point with band energies (52 atoms, 16 k-points, bands at 3 k-points): 5.5 min on 32 vCPUs (AMD EPYC).", "Our DFT code, r²SCAN single point with independent-particle optics (52 atoms, 24 k-points, 12-point k-mesh for the optics, 390 bands, k·p interpolation between the k-points): 82 s on 16 vCPUs (AMD EPYC).", "Our DFT code, r²SCAN single point with independent-particle optics (52 atoms, 24 k-points, 1 k-point for the optics, 139 empty bands): 35 s on 16 vCPUs (AMD EPYC).", "Together these used 3.5 vCPU-hours."]}}